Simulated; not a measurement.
{"formula": "Al7BN8", "space_group": "Cm", "property": "point defect", "of": {"defect": "Al on B's site"}, "method": {"name": "HSE06 supercell at one k-point, with the atoms relaxed from where r²SCAN left them after a search in PBEsol, and corrected for its size, with r²SCAN's changes of energy in a larger supercell of 240 atoms", "program": "VASP 6.6.1, with our DFT code for the band gap and the permittivities, and pydefect 0.10.1 for the correction", "known_error": "This sort of defect wasn't checked systematically, but donors' levels deeper than 0.1 eV were 0.3 eV from measured ones on average, and anion vacancies' 0.5 eV; those tests had no larger supercell and no relaxation in the hybrid."}, "notes": ["Charges from +2 to −2 were calculated, in a supercell of 96 atoms whose images lie 9.8 Å apart. There, at one mean-value k-point, away from Γ, VASP relaxed 22 defect structures with PBEsol, and then, with r²SCAN, the best at each charge that the defect held. A relaxation stops, often at its first step in the second functional, once it is predicted to gain under 4 meV more in the first or 8 meV in the second, and that gain is counted. One that runs out of steps may have up to 50 meV left. The size correction (after Kumagai and Oba) uses a static permittivity of 8.9 to 9.6 by axis.", "VASP then relaxed the perfect cell and four of the defect's structures in HSE06, on the same lattice. The perfect cell's atoms moved by up to 0.01 Å, which gained 0.01 eV, and the defect's structures were given the same moves beforehand. The valence-band top is the perfect cell's highest level, moved by r²SCAN's step from its k-point to the true top. The gap of 5.06 eV is HSE06's by our DFT code on r²SCAN's structure, less the 0.03 eV by which relaxing narrowed it at the cell's k-point.", "An electron that might trap itself beside it wasn't sought. This Al has its usual valence at a charge of 0, so at −2 the last electrons may be trapped on the host's atoms beside it. Only the nearest neighbours are listed, so longer bonds may be left out.", "The remaining notes are on the crystal's structure and ground state.", "The gap in r²SCAN is typically 20 to 30% too narrow, by our tests."], "caution": "Some of these results are doubtful; see the notes after them.", "values": {"host_band_gap_eV": 5.06, "stable_charges": null, "transition_levels": [{"charges": "0/-2", "above_valence_band_eV": null, "below_conduction_band_eV": null}]}, "structure": {"cell": {"a": 9.765, "b": 6.091, "c": 7.182, "beta": 132.7}, "sites": [["Al", "2a", 0, 0, 0], ["Al", "2a", 0.0951, 0, 0.6771], ["Al", "2a", 0.5158, 0, 0.004], ["Al", "4b", 0.2637, 0.2519, 0.5113], ["Al", "4b", 0.3422, 0.2446, 0.1726], ["B", "2a", 0.5887, 0, 0.6741], ["N", "2a", 0.3235, 0, 0.0039], ["N", "2a", 0.4203, 0, 0.6709], ["N", "2a", 0.7938, 0, 0.9766], ["N", "2a", 0.9055, 0, 0.6749], ["N", "4b", 0.0727, 0.2707, 0.5221], ["N", "4b", 0.1504, 0.2458, 0.1743]], "relaxed_in": "r²SCAN", "starting_structure": "an ordered model of a disordered alloy, made by putting other elements into a structure from the Materials Project or the Crystallography Open Database and relaxing it with the learned potential PET-OMat"}, "ground_state": {"method": "r²SCAN", "program": "our DFT code", "energy_above_hull_meV_per_atom": 136, "magnetic_order": "none"}, "notes_on_the_results": {"notes": ["The study in r²SCAN has these doubts. At a charge of −2, but for the move of the conduction-band bottom to HSE06's, electrons are bound hardly more deeply than in the perfect crystal, if at all, and may lie on the host. So that charge isn't counted. Whether a charge more negative than 0 is stable isn't known, since that turns on an energy that this method can't give. The hybrid started only from its structures, so a level beside a charge of −2 isn't settled here either.", "With r²SCAN, VASP also relaxed the states that are stable or nearly so in a larger supercell, of 240 atoms whose images lie 14.4 Å apart, and corrected them likewise. That changed their energies by −0.02 eV at 0, +0.29 eV at −1 and +0.18 eV at −2. HSE06 wasn't run in that cell, and its energies at those charges are given the same changes.", "As the Fermi level rises through the gap, the defect's charge seems to go from 0 to −2. (0/−2) isn't settled, and came out 4.83 eV above the valence-band top and 0.22 eV below the conduction-band bottom. It takes more than one electron at once (negative U), and there the charge −1 lies 0.38 eV higher. No positive state was found to be stable in the gap.", "Counting from the valence-band top, the study from r²SCAN's energies, in HSE06's gap of 5.09 eV on r²SCAN's structure, has (0/−2) at 4.98 eV. Not all of that study's levels are settled.", "At a charge of 0, it has 4 N at 1.91 Å, where B had 4 N at 1.63 to 1.71 Å. At a charge of −2, it has 4 N at 1.91 Å, where B had 4 N at 1.63 to 1.71 Å.", "The defect's own relaxation in HSE06 gained 0.03 eV at +2, 0.01 eV at 0, 0.02 eV at −1 and 0.02 eV at −2.", "The following capture's numbers are only for information, and aren't settled, since one of its two states isn't counted as stable. At a charge of −2 the defect can capture a hole from the valence-band top, which frees 4.45 eV. The atoms then move, by 1.4 amu^½ Å in mass-weighted distance, and give 1.06 eV to phonons, so the emission peaks at 3.39 eV. Of that relaxation, 0.10 eV is the correction for the cell's size, mostly for the ions' polarisation beyond it. The motion and its forces are only those within the cell. By the forces that set off that motion, the phonons' mean energy is 87 meV, and so the Huang–Rhys factor is 12. That makes the band 0.71 eV wide at half its height in the cold, and 0.74 eV at 300 K. The two states' parabolas cross 2.7 eV up, which is the classical barrier to capture without light. Any error in HSE06's gap passes into these energies. This capture is at the level (−1/−2), 4.45 eV above the valence-band top and 0.61 eV below the conduction-band bottom. That isn't among the levels above, since the state at a charge of −1 misses being stable by 0.38 eV where it comes nearest. In that state, with one unpaired electron and 69% of the atoms' spin on three N and three B, it has 4 N at 1.91 Å, where B had 4 N at 1.63 to 1.71 Å.", "That near the conduction-band bottom, and at so high a charge, (0/−2) may not lie in the gap at all, given the error of the correction for the cell's size.", "HSE06 often makes so wide a gap too narrow, by a few tenths of an eV or, in the widest, by over 2 eV, so levels may lie further from one edge or both than is given, and one just inside the true gap may be missed."]}, "run_times": {"this_property": ["Our DFT code, r²SCAN single point (16 atoms, 4×4×4 k-mesh): 10 s on 4 vCPUs (AMD EPYC).", "Our DFT code, HSE06 single point (16 atoms, 32 k-points): 18 s on 16 vCPUs (AMD EPYC).", "Our DFT code, r²SCAN single point with band energies (16 atoms, 108 k-points, bands at 4 k-points): 11 s on 4 vCPUs (AMD EPYC).", "Our DFT code, r²SCAN DFPT Γ-point phonons, permittivity and Born charges with their ground state (16 atoms, 4×4×4 k-mesh, further k-points of its own for the field's response): 24 s on 16 vCPUs (AMD EPYC).", "pydefect, finite-size charge corrections, 35 runs: 2 to 4 s each on 4 vCPUs, summing to 77 s.", "Its runs, timed or not, include those on the perfect crystal, and the semilocal search for the defect's structures."]}}